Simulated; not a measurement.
{"formula": "FrZnVP6O18", "space_group": "P1", "property": "electric field gradients and quadrupole couplings", "method": {"name": "r²SCAN+U (U = 1 eV on V)", "program": "dft", "known_error": "In our tests on 74 crystals, none a known magnet or with a U, 83 quadrupole couplings lay typically 10% from the measured ones, but small ones can be far off, and in four salts with nearly degenerate d orbitals Fe's Mössbauer splittings were mostly 1.6 to 3 times too large."}, "notes": ["The gradients are for atoms at rest. Vzz is the tensor's principal value of largest size. A coupling is the size of eQVzz/h, for the isotope's tabulated quadrupole moment Q (Stone, IAEA, INDC(NDS)-0833, 2021). A site's number counts its element's sites in the structure's order.", "We haven't compared a gradient at Fr with measurement, so the known error doesn't cover it.", "The gradients are those of the magnetic state, whose order, uneven filling of the orbitals or slight distortion can give a site a gradient or an asymmetry that the structure's symmetry forbids. Where it makes a site's atoms differ, the largest is given. An NQR line leaves out the hyperfine field of that order, which would split it.", "The values leave out spin–orbit coupling.", "The remaining notes are on the crystal's structure and ground state.", "Nearly all the compounds of Fr from which the hull is built are copies of like elements' compounds, so a missing competing phase is likelier than usual.", "In our tests on oxides, the gap in r²SCAN with a U missed measured ones by 0.5 eV on average, and was about as often too wide as too narrow.", "r²SCAN+U can choose the wrong magnetic order, or give one to a crystal that really has none."], "caution": "The crystal's structure or ground state is in some doubt; see the notes after the results.", "values": {"sites": {"Fr": {"Vzz_1e21_V_per_m2": 25.7, "asymmetry": 0.56}, "Zn": {"Vzz_1e21_V_per_m2": -1.25, "asymmetry": 0.75, "isotope": "67Zn", "quadrupole_coupling_size_MHz": 3.68, "highest_NQR_line_MHz": 1.01}, "V": {"Vzz_1e21_V_per_m2": 8.04, "asymmetry": 0.13, "Vzz_axis": "at 53° to its shortest bond (to O)", "isotope": "51V", "quadrupole_coupling_size_MHz": 10.1, "highest_NQR_line_MHz": 2.16}, "P1": {"Vzz_1e21_V_per_m2": -7.6, "asymmetry": 0.53}, "P2": {"Vzz_1e21_V_per_m2": -6.87, "asymmetry": 0.57}, "P3": {"Vzz_1e21_V_per_m2": -7.73, "asymmetry": 0.51}, "P4": {"Vzz_1e21_V_per_m2": -6.85, "asymmetry": 0.59}, "P5": {"Vzz_1e21_V_per_m2": -6.16, "asymmetry": 0.5}, "P6": {"Vzz_1e21_V_per_m2": -7.98, "asymmetry": 0.48}, "O1": {"Vzz_1e21_V_per_m2": 13.6, "asymmetry": 0.38, "isotope": "17O", "quadrupole_coupling_size_MHz": 8.44, "highest_NQR_line_MHz": 2.47}, "O2": {"Vzz_1e21_V_per_m2": 13.7, "asymmetry": 0.38, "isotope": "17O", "quadrupole_coupling_size_MHz": 8.46, "highest_NQR_line_MHz": 2.47}, "O3": {"Vzz_1e21_V_per_m2": 8.75, "asymmetry": 0.3, "isotope": "17O", "quadrupole_coupling_size_MHz": 5.42, "highest_NQR_line_MHz": 1.6}, "O4": {"Vzz_1e21_V_per_m2": 9.39, "asymmetry": 0.19, "isotope": "17O", "quadrupole_coupling_size_MHz": 5.81, "highest_NQR_line_MHz": 1.73}, "O5": {"Vzz_1e21_V_per_m2": 14.1, "asymmetry": 0.23, "isotope": "17O", "quadrupole_coupling_size_MHz": 8.71, "highest_NQR_line_MHz": 2.58}, "O6": {"Vzz_1e21_V_per_m2": 9.19, "asymmetry": 0.21, "isotope": "17O", "quadrupole_coupling_size_MHz": 5.69, "highest_NQR_line_MHz": 1.69}, "O7": {"Vzz_1e21_V_per_m2": 8.35, "asymmetry": 0.07, "isotope": "17O", "quadrupole_coupling_size_MHz": 5.17, "highest_NQR_line_MHz": 1.55}, "O8": {"Vzz_1e21_V_per_m2": 8.37, "asymmetry": 0.27, "isotope": "17O", "quadrupole_coupling_size_MHz": 5.18, "highest_NQR_line_MHz": 1.53}, "O9": {"Vzz_1e21_V_per_m2": 9.57, "asymmetry": 0.24, "isotope": "17O", "quadrupole_coupling_size_MHz": 5.92, "highest_NQR_line_MHz": 1.76}, "O10": {"Vzz_1e21_V_per_m2": 9.5, "asymmetry": 0.22, "isotope": "17O", "quadrupole_coupling_size_MHz": 5.88, "highest_NQR_line_MHz": 1.75}, "O11": {"Vzz_1e21_V_per_m2": 8.48, "asymmetry": 0.13, "isotope": "17O", "quadrupole_coupling_size_MHz": 5.25, "highest_NQR_line_MHz": 1.57}, "O12": {"Vzz_1e21_V_per_m2": 8.39, "asymmetry": 0.35, "isotope": "17O", "quadrupole_coupling_size_MHz": 5.19, "highest_NQR_line_MHz": 1.52}, "O13": {"Vzz_1e21_V_per_m2": 9.29, "asymmetry": 0.2, "isotope": "17O", "quadrupole_coupling_size_MHz": 5.75, "highest_NQR_line_MHz": 1.71}, "O14": {"Vzz_1e21_V_per_m2": 14.1, "asymmetry": 0.23, "isotope": "17O", "quadrupole_coupling_size_MHz": 8.73, "highest_NQR_line_MHz": 2.59}, "O15": {"Vzz_1e21_V_per_m2": 9.35, "asymmetry": 0.21, "isotope": "17O", "quadrupole_coupling_size_MHz": 5.79, "highest_NQR_line_MHz": 1.72}, "O16": {"Vzz_1e21_V_per_m2": 8.79, "asymmetry": 0.24, "isotope": "17O", "quadrupole_coupling_size_MHz": 5.44, "highest_NQR_line_MHz": 1.61}, "O17": {"Vzz_1e21_V_per_m2": 13.7, "asymmetry": 0.34, "isotope": "17O", "quadrupole_coupling_size_MHz": 8.45, "highest_NQR_line_MHz": 2.48}, "O18": {"Vzz_1e21_V_per_m2": 13.7, "asymmetry": 0.36, "isotope": "17O", "quadrupole_coupling_size_MHz": 8.49, "highest_NQR_line_MHz": 2.49}}}, "structure": {"cell": {"a": 6.342, "b": 8.481, "c": 8.446, "alpha": 104.78, "beta": 102.9, "gamma": 104.53}, "sites": [["Fr", "1a", -0.0274, 0.0133, 0.0097], ["Zn", "1a", 0.4593, 0.8334, 0.2644], ["V", "1a", 0.444, 0.2735, 0.8158], ["P", "1a", 0.3527, 0.6472, 0.854], ["P", "1a", 0.346, 0.8677, 0.6287], ["P", "1a", 0.5502, 0.2395, 0.4453], ["P", "1a", 0.5421, 0.4611, 0.2213], ["P", "1a", 0.9462, 0.3418, 0.7518], ["P", "1a", 0.9514, 0.7648, 0.3185], ["O", "1a", 0.0853, 0.5417, 0.8075], ["O", "1a", 0.0836, 0.8018, 0.5171], ["O", "1a", 0.1137, 0.7792, 0.217], ["O", "1a", 0.1069, 0.2405, 0.7665], ["O", "1a", 0.3594, 0.7055, 0.6897], ["O", "1a", 0.3773, 0.0192, 0.7814], ["O", "1a", 0.418, 0.8023, 0.006], ["O", "1a", 0.3958, 0.5715, 0.2143], ["O", "1a", 0.4077, 0.23, 0.5644], ["O", "1a", 0.4887, 0.5258, 0.8533], ["O", "1a", 0.4975, 0.0887, 0.2916], ["O", "1a", 0.5066, 0.8895, 0.5271], ["O", "1a", 0.4813, 0.3046, 0.0656], ["O", "1a", 0.5387, 0.4022, 0.3866], ["O", "1a", 0.7803, 0.3189, 0.8515], ["O", "1a", 0.7995, 0.8718, 0.3101], ["O", "1a", 0.8066, 0.5642, 0.266], ["O", "1a", 0.8165, 0.299, 0.5544]], "relaxed_in": "r²SCAN+U (U = 1 eV on V)", "starting_structure": "a guess, made by putting other elements into another crystal's structure, with its cell estimated from like compounds, by learned potentials and a fit to DFT's volumes"}, "ground_state": {"method": "r²SCAN+U", "program": "dft", "energy_above_hull_meV_per_atom": 0, "magnetic_order": "ferromagnetic", "kind_of_order_is_decided_in_this_method": false}, "notes_on_the_results": {"notes": ["By Löwdin's projections, V's d orbitals hold 3.11 electrons, and dxy + dx²−y² − (dxz + dyz)/2 − dz² is +0.54, with z along the axis of Vzz. These counts move charge from anions to cations, so they compare only between sites with like neighbours, and to about 0.03 electron. A positive imbalance makes Vzz more positive, but uneven p orbitals, which aren't counted, often outweigh it.", "The remaining notes are on the crystal's structure and ground state.", "The magnetic order is undecided, since the lowest states are too close to rank with confidence.", "The electrons with a U may settle in several states, and this is the lowest that a search found in this cell."]}, "run_times": {"this_property": ["r²SCAN+U single point with electric field gradients (27 atoms, 96 k-points, spin-polarised): 2.9 min on 16 vCPUs (Intel Xeon).", "r²SCAN+U single point (27 atoms, 96 k-points, spin-polarised): 3.6 min on 16 vCPUs (Intel Xeon).", "Together these used 1.7 vCPU-hours."]}}